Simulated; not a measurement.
{"series": "Defects on P's site in InP, at a charge of 0, as scatterers of heat", "what_changes": "the guest", "about": "These values are gathered from the members' own records, and the series may have further members that aren't given here. A pair of members is compared in the methods that have both. The methods disagree on it if two put it in opposite orders, each by more than any stated margin, and it's otherwise too close to tell if one is within that margin. Signs are counted likewise. A percentage is null where the mean size is within the margin. Agreement between methods doesn't show that they're right.", "quantities": [{"quantity": "the thermal resistivity that 1e20 defects per cm³ add at 300 K, in m K/kW", "methods_and_checks": ["Each value is from VASP's force constants in that method, our T-matrix for one defect, and phono3py's Boltzmann equation, with our own sum over the three lowest branches. HSE06 and PBEsol take part of their force constants from r²SCAN, so the three aren't independent. Scattering by free carriers is left out, and for dopants that give them the measured added resistivity is typically four times r²SCAN's. For other impurities r²SCAN's is typically off by a factor of 1.6, either way. Both missed our pass mark of 1.5. Defects nearly always lower the conductivity, so the tally of signs says little here."], "members": [{"member": "H", "note": "In r²SCAN the guest has moved 1.4 Å off the site of the P that it replaces, so it isn't a plain substitution, and is more like an interstitial beside a vacancy.", "r²SCAN": 40.5, "HSE06": 39.6, "PBEsol": 43.5}, {"member": "B", "note": "It's rough in every method, for a reason that its own record gives.", "r²SCAN": 43.3, "HSE06": 48.6, "PBEsol": 26.3}, {"member": "N", "r²SCAN": 8.57, "HSE06": 7.48, "PBEsol": 9.65}, {"member": "O", "r²SCAN": 8.07, "HSE06": 6.87, "PBEsol": 7.91}, {"member": "F", "note": "It's rough in every method, for a reason that its own record gives. In r²SCAN the guest has moved 1.2 Å off the site of the P that it replaces, so it isn't a plain substitution, and is more like an interstitial beside a vacancy.", "r²SCAN": 51.2, "HSE06": 45.0, "PBEsol": 57.9}, {"member": "Cl", "note": "It's rough in every method, for a reason that its own record gives. In r²SCAN the guest has moved 1.1 Å off the site of the P that it replaces, so it isn't a plain substitution, and is more like an interstitial beside a vacancy.", "r²SCAN": 58.7, "HSE06": 59.7, "PBEsol": 62.9}, {"member": "As", "r²SCAN": 7.79, "HSE06": 6.63, "PBEsol": 8.86}, {"member": "Sb", "r²SCAN": 19.4, "HSE06": 17.4, "PBEsol": 21.7}, {"member": "Bi", "r²SCAN": 29.5, "HSE06": 27.4, "PBEsol": 32.3}], "agreement": {"all methods": {"on_each_member's_sign": {"agree": 9, "disagree": 0}, "on_each_pair's_order": {"agree": 32, "disagree": 4}}, "HSE06 against r²SCAN": {"on_each_member's_sign": {"agree": 9, "disagree": 0}, "on_each_pair's_order": {"agree": 35, "disagree": 1}, "mean_difference": -0.928, "mean_absolute_difference_as_percent_of_the_mean_size": 7.8, "mean_absolute_difference_in_changes_between_members_as_percent_of_their_mean_size": 13.6}, "PBEsol against r²SCAN": {"on_each_member's_sign": {"agree": 9, "disagree": 0}, "on_each_pair's_order": {"agree": 33, "disagree": 3}, "mean_difference": 0.443, "mean_absolute_difference_as_percent_of_the_mean_size": 14.3, "mean_absolute_difference_in_changes_between_members_as_percent_of_their_mean_size": 26.8}}}, {"quantity": "the fall in the conductivity, as a mean over directions, at 300 K with 1e20 defects per cm³, in per cent", "methods_and_checks": ["Each value is from VASP's force constants in that method, our T-matrix for one defect, and phono3py's Boltzmann equation, with our own sum over the three lowest branches. HSE06 and PBEsol take part of their force constants from r²SCAN, so the three aren't independent. Scattering by free carriers is left out, and for dopants that give them the measured added resistivity is typically four times r²SCAN's. For other impurities r²SCAN's is typically off by a factor of 1.6, either way. Both missed our pass mark of 1.5. Defects nearly always lower the conductivity, so the tally of signs says little here."], "members": [{"member": "H", "note": "In r²SCAN the guest has moved 1.4 Å off the site of the P that it replaces, so it isn't a plain substitution, and is more like an interstitial beside a vacancy.", "r²SCAN": 72.0, "HSE06": 73.5, "PBEsol": 69.5}, {"member": "B", "note": "It's rough in every method, for a reason that its own record gives.", "r²SCAN": 73.3, "HSE06": 77.3, "PBEsol": 57.9}, {"member": "N", "r²SCAN": 35.2, "HSE06": 34.4, "PBEsol": 33.6}, {"member": "O", "r²SCAN": 33.8, "HSE06": 32.5, "PBEsol": 29.3}, {"member": "F", "note": "It's rough in every method, for a reason that its own record gives. In r²SCAN the guest has moved 1.2 Å off the site of the P that it replaces, so it isn't a plain substitution, and is more like an interstitial beside a vacancy.", "r²SCAN": 76.4, "HSE06": 75.9, "PBEsol": 75.2}, {"member": "Cl", "note": "It's rough in every method, for a reason that its own record gives. In r²SCAN the guest has moved 1.1 Å off the site of the P that it replaces, so it isn't a plain substitution, and is more like an interstitial beside a vacancy.", "r²SCAN": 78.8, "HSE06": 80.7, "PBEsol": 76.7}, {"member": "As", "r²SCAN": 33.1, "HSE06": 31.7, "PBEsol": 31.7}, {"member": "Sb", "r²SCAN": 55.2, "HSE06": 55.0, "PBEsol": 53.3}, {"member": "Bi", "r²SCAN": 65.2, "HSE06": 65.8, "PBEsol": 62.9}], "agreement": {"margin": 1.0, "all methods": {"on_each_member's_sign": {"agree": 9, "disagree": 0}, "on_each_pair's_order": {"agree": 32, "disagree": 3, "too_close_to_tell": 1}}, "HSE06 against r²SCAN": {"on_each_member's_sign": {"agree": 9, "disagree": 0}, "on_each_pair's_order": {"agree": 34, "disagree": 1, "too_close_to_tell": 1}, "mean_difference": 0.422, "mean_absolute_difference_as_percent_of_the_mean_size": 2.3, "mean_absolute_difference_in_changes_between_members_as_percent_of_their_mean_size": 9.1}, "PBEsol against r²SCAN": {"on_each_member's_sign": {"agree": 9, "disagree": 0}, "on_each_pair's_order": {"agree": 33, "disagree": 2, "too_close_to_tell": 1}, "mean_difference": -3.66, "mean_absolute_difference_as_percent_of_the_mean_size": 6.3, "mean_absolute_difference_in_changes_between_members_as_percent_of_their_mean_size": 16.9}}}, {"quantity": "the guest's mean stiffness against being moved alone, as a change in per cent from that of the atom that it replaces", "methods_and_checks": ["Each value is from VASP's force constants in that method, our T-matrix for one defect, and phono3py's Boltzmann equation, with our own sum over the three lowest branches. HSE06 and PBEsol take part of their force constants from r²SCAN, so the three aren't independent. Scattering by free carriers is left out, and for dopants that give them the measured added resistivity is typically four times r²SCAN's. For other impurities r²SCAN's is typically off by a factor of 1.6, either way. Both missed our pass mark of 1.5."], "members": [{"member": "H", "note": "In r²SCAN the guest has moved 1.4 Å off the site of the P that it replaces, so it isn't a plain substitution, and is more like an interstitial beside a vacancy.", "r²SCAN": -79.0, "HSE06": -81.0, "PBEsol": -79.0}, {"member": "B", "note": "It's rough in every method, for a reason that its own record gives.", "r²SCAN": -29.0, "HSE06": -36.0, "PBEsol": -13.0}, {"member": "N", "r²SCAN": 1.0, "HSE06": 1.0, "PBEsol": 2.0}, {"member": "O", "r²SCAN": -57.0, "HSE06": -61.0, "PBEsol": -52.0}, {"member": "F", "note": "It's rough in every method, for a reason that its own record gives. In r²SCAN the guest has moved 1.2 Å off the site of the P that it replaces, so it isn't a plain substitution, and is more like an interstitial beside a vacancy.", "r²SCAN": -64.0, "HSE06": -66.0, "PBEsol": -67.0}, {"member": "Cl", "note": "It's rough in every method, for a reason that its own record gives. In r²SCAN the guest has moved 1.1 Å off the site of the P that it replaces, so it isn't a plain substitution, and is more like an interstitial beside a vacancy.", "r²SCAN": -67.0, "HSE06": -68.0, "PBEsol": -68.0}, {"member": "As", "r²SCAN": -2.0, "HSE06": -2.0, "PBEsol": -3.0}, {"member": "Sb", "r²SCAN": -3.0, "HSE06": -2.0, "PBEsol": -4.0}, {"member": "Bi", "r²SCAN": -7.0, "HSE06": -7.0, "PBEsol": -8.0}], "agreement": {"margin": 2.0, "all methods": {"on_each_member's_sign": {"agree": 6, "disagree": 0, "too_close_to_tell": 3}, "on_each_pair's_order": {"agree": 34, "disagree": 0, "too_close_to_tell": 2}}, "HSE06 against r²SCAN": {"on_each_member's_sign": {"agree": 6, "disagree": 0, "too_close_to_tell": 3}, "on_each_pair's_order": {"agree": 34, "disagree": 0, "too_close_to_tell": 2}, "mean_difference": -1.67, "mean_absolute_difference_as_percent_of_the_mean_size": 5.5, "mean_absolute_difference_in_changes_between_members_as_percent_of_their_mean_size": 7.3}, "PBEsol against r²SCAN": {"on_each_member's_sign": {"agree": 7, "disagree": 0, "too_close_to_tell": 2}, "on_each_pair's_order": {"agree": 34, "disagree": 0, "too_close_to_tell": 2}, "mean_difference": 1.67, "mean_absolute_difference_as_percent_of_the_mean_size": 9.4, "mean_absolute_difference_in_changes_between_members_as_percent_of_their_mean_size": 14.4}}}]}